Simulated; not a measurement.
{"formula": "MgCuIn2", "space_group": "P4mm", "property": "electric field gradients and quadrupole couplings", "method": {"name": "r²SCAN", "program": "dft", "known_error": "In our tests on 74 crystals, 83 quadrupole couplings of various elements lay typically 10% from the measured ones, and within 25% four times in five, though small ones can be far off."}, "notes": ["The gradients are for atoms at rest. Vzz is the tensor's principal value of largest size. A coupling is the size of eQVzz/h, for the isotope's tabulated quadrupole moment Q (Stone, IAEA, INDC(NDS)-0833, 2021). A site's number counts its element's sites in the structure's order.", "Spin–orbit coupling is left out, which can move the gradients at and beside In. In our tests it moved some heavy elements' by next to nothing, and Bi's in Bi₂Se₃ by over half.", "At Mg, In1 and In2, a coarser mesh of k-points may change the gradient by up to a quarter, or by 0.04 × 10²¹ V/m² where it is small."], "caution": "Some of these results are doubtful; see the notes after them.", "structure": {"cell": {"a": 3.111, "c": 8.393}, "sites": [["Mg", "1a", 0, 0, 0], ["Cu", "1b", 0.5, 0.5, 0.1923], ["In", "1a", 0, 0, 0.3976], ["In", "1b", 0.5, 0.5, 0.7159]], "relaxed_in": "r²SCAN", "starting_structure": "a calculated one from the Alexandria database"}, "values": {"sites": {"Mg": {"Vzz_1e21_V_per_m2": 0.64, "asymmetry": 0.0, "isotope": "25Mg", "quadrupole_coupling_size_MHz": 3.07, "highest_NQR_line_MHz": 0.921}, "Cu": {"Vzz_1e21_V_per_m2": 0.04, "asymmetry": 0.0, "Vzz_axis": "along c", "isotope": "63Cu", "quadrupole_coupling_size_MHz": 0.221, "highest_NQR_line_MHz": 0.11}, "In1": {"Vzz_1e21_V_per_m2": 2.59, "asymmetry": 0.0, "isotope": "115In", "quadrupole_coupling_size_MHz": 48.3, "highest_NQR_line_MHz": 8.05}, "In2": {"Vzz_1e21_V_per_m2": 3.9, "asymmetry": 0.0, "isotope": "115In", "quadrupole_coupling_size_MHz": 72.9, "highest_NQR_line_MHz": 12.1}}}, "ground_state": {"method": "r²SCAN", "program": "dft", "energy_above_hull_meV_per_atom": 116, "magnetic_order": "none"}, "notes_on_the_results": {"notes": ["At Cu, a coarser mesh of k-points changes the gradient by 32%.", "By Löwdin's projections, Cu's d orbitals hold 9.81 electrons, and dxy + dx²−y² − (dxz + dyz)/2 − dz² is 0.00, with z along the axis of Vzz. These counts move charge from anions to cations, so they compare only between sites with like neighbours, and to about 0.03 electron. A positive imbalance makes Vzz more positive, but uneven p orbitals, which aren't counted, often outweigh it.", "The remaining notes are on the crystal's structure and ground state.", "Another structure of this formula, one built by analogy in space group Cmcm, lies 95 meV per atom below the crystal."]}, "run_times": {"this_property": ["r²SCAN single point with electric field gradients (4 atoms, 12,168 k-points): 38 s on 16 vCPUs (Intel Xeon).", "r²SCAN single point with electric field gradients (4 atoms, 4,732 k-points): 83 s on 4 vCPUs (Intel Xeon).", "r²SCAN single point (4 atoms, 2,560 k-points): 64 s on 4 vCPUs (Intel Xeon).", "Together these used 20 vCPU-minutes."]}}